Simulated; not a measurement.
{"formula": "PdPtAgGa", "space_group": "P4mm", "property": "relaxed structure and formation energy", "method": {"name": "r²SCAN", "program": "our DFT code", "known_error": "On alloys and other crystals with few anions or none in our tests, it missed measured formation enthalpies by 0.05 eV per atom and volumes by 1.5% on average. Its competing phases and elements may have used any of our builds. Put on one zero, their energies agreed within 0.13 meV per atom in nine of ten, but about one magnetic run in fifty ended in another state."}, "notes": ["A learned potential took the relaxation's first steps, and DFT finished it. No distortion of lower symmetry was looked for, except any that an order of spins or orbitals brings, so the crystal may be unstable against one.", "The values with spin–orbit coupling rest on a further run, with no atom moved. All the others leave it out. In our tests on six compounds, our DFT code and VASP differed by 0.01 eV per atom on average in the coupling's effect on the formation energy.", "The hull is built from a list of measured and predicted phases of these elements, in the same method. Most of those were relaxed by a learned potential and then loosely by DFT, which in a few left the potential's cell as it was.", "In our tests the cohesive energies of 22 transition metals missed by 0.4 eV per atom on average, and a compound carries its elements' errors in proportion.", "The states at the Fermi level are averaged over about 0.1 eV.", "The formation energy is relative to fcc Pd (ferromagnetic in r²SCAN, unlike the real metal; the moments lower that metal by about 10 meV per Pd atom), fcc Pt, fcc Ag and α-Ga.", "Our list of phases has no other structure of this formula, so none was compared."], "structure": {"cell": {"a": 2.912, "c": 7.213}, "sites": [["Pd", "1a", 0, 0, 0], ["Pt", "1a", 0, 0, 0.4372], ["Ag", "1b", 0.5, 0.5, 0.7216], ["Ga", "1b", 0.5, 0.5, 0.2176]], "relaxed_in": "r²SCAN", "before_relaxation": {"source": "a calculated one from the Alexandria database", "space_group": "P4mm", "cell": {"a": 2.942, "c": 7.279}, "sites": [["Pd", "1a", 0, 0, 0], ["Pt", "1a", 0, 0, 0.4373], ["Ag", "1b", 0.5, 0.5, 0.7208], ["Ga", "1b", 0.5, 0.5, 0.2178]]}}, "values": {"formation_energy_eV_per_atom": -0.443, "energy_above_hull_meV_per_atom": 38, "cohesive_energy_eV_per_atom": 4.32, "band_gap_eV": 0.0, "states_at_fermi_level_per_eV_per_atom": 0.26, "unenhanced_sommerfeld_coefficient_mJ_per_K2_per_mol_of_atoms": 0.62, "density_g_per_cm3": 13.01, "volume_Å3_per_atom": 15.29, "magnetic_order": "none", "formation_energy_with_spin_orbit_eV_per_atom": -0.424, "band_gap_with_spin_orbit_eV": 0.0, "states_at_fermi_level_with_spin_orbit_per_eV_per_atom": 0.27, "dimensions_of_bonding": 3, "is_polar": true, "nearest_neighbours_Å": {"Pd–Ga": 2.59, "Pt–Ga": 2.6, "Pd–Ag": 2.88}, "neighbours": {"Pd": "4 Ga at 2.59 Å, 4 Ag at 2.88 Å and 4 Pd at 2.91 Å", "Pt": "4 Ga at 2.60 Å, 4 Ag at 2.91 Å and 4 Pt at 2.91 Å", "Ag": "4 Pd at 2.88 Å, 4 Pt at 2.91 Å and 4 Ag at 2.91 Å [cuboctahedron]", "Ga": "4 Pd at 2.59 Å, 4 Pt at 2.60 Å and 4 Ga at 2.91 Å [distorted cuboctahedron]"}, "shortest_distances_of_other_pairs_Å": {"Pd–Pt": 3.15, "Ag–Ga": 3.58}, "lowest_mixture_of_other_formulas": [{"formula": "PdPtGa", "space_group": "Pnma", "share_of_atoms": 0.75, "formation_energy_eV_per_atom": -0.641, "structure_is_from": "Alexandria"}, {"formula": "Ag", "share_of_atoms": 0.25}], "energy_above_that_mixture_meV_per_atom": 38}, "notes_on_the_results": {"notes": ["No lower state came from starting with parallel spins."]}, "run_times": {"relaxation_and_ground_state": ["The learned potential PET-MAD, first guess at the structure, which DFT may not use (4 atoms): 15 s on 4 vCPUs (AMD EPYC).", "Our DFT code, r²SCAN single point, 4 runs (4 atoms): from 8 s (144 k-points, spin-polarised) to 13 s (576 k-points, spin-polarised, light settings) on 4 vCPUs (Intel Xeon), summing to 39 s.", "Our DFT code, r²SCAN relaxation (4 atoms, 588 k-points, 5 steps): 15 s on 4 vCPUs (Intel Xeon).", "Our DFT code, r²SCAN relaxation (4 atoms, 3,468 k-points, 7 steps): 26 s on 16 vCPUs (Intel Xeon).", "Our DFT code, r²SCAN single point with band energies (4 atoms, 726 k-points, bands at 325 k-points): 19 s on 4 vCPUs (Intel Xeon).", "Our DFT code, r²SCAN single point with density of states (4 atoms, 2,250 k-points): 25 s on 4 vCPUs (Intel Xeon).", "Our DFT code, r²SCAN+SOC single point with density of states (4 atoms, 2,250 k-points): 32 s on 16 vCPUs (Intel Xeon).", "Together these used 23 vCPU-minutes."]}}